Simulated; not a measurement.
{"formula": "Pd7Pt2Bi2", "space_group": "Imm2", "property": "electric field gradients and quadrupole couplings", "method": {"name": "r²SCAN", "program": "our DFT code", "known_error": "These runs use's own PAW data, which differ from the ground state's."}, "notes": ["Spin–orbit coupling is left out, which can move the gradients at and beside Pt and Bi. In our tests it moved some heavy elements' by next to nothing, and Bi's in Bi₂Se₃ by over half."], "caution": "Some of these results are doubtful; see the notes after them.", "structure": {"cell": {"a": 4.084, "b": 11.652, "c": 8.004}, "sites": [["Pd", "2a", 0, 0, 0], ["Pd", "4d", 0, 0.1677, 0.2434], ["Pd", "4d", 0, 0.3391, 0.4931], ["Pd", "4d", 0, 0.3404, 0.9952], ["Pt", "2a", 0, 0, 0.4842], ["Pt", "2b", 0, 0.5, 0.7433], ["Bi", "4d", 0, 0.16, 0.7439]], "relaxed_in": "r²SCAN", "starting_structure": "a calculated one from the Alexandria database"}, "values": {"sites": {"Pd1": {"Vzz_1e21_V_per_m2": -4.86, "asymmetry": 0.89, "isotope": "105Pd", "quadrupole_coupling_size_MHz": 77.6, "highest_NQR_line_MHz": 20.9}, "Pd2": {"Vzz_1e21_V_per_m2": -3.38, "asymmetry": 0.51, "isotope": "105Pd", "quadrupole_coupling_size_MHz": 54.0, "highest_NQR_line_MHz": 15.5}, "Pd3": {"Vzz_1e21_V_per_m2": 4.9, "asymmetry": 0.64, "isotope": "105Pd", "quadrupole_coupling_size_MHz": 78.2, "highest_NQR_line_MHz": 22.0}, "Pd4": {"Vzz_1e21_V_per_m2": 4.69, "asymmetry": 0.58, "isotope": "105Pd", "quadrupole_coupling_size_MHz": 74.9, "highest_NQR_line_MHz": 21.2}, "Pt1": {"Vzz_1e21_V_per_m2": 10.1, "asymmetry": 0.94}, "Pt2": {"Vzz_1e21_V_per_m2": 2.25, "asymmetry": 0.09}, "Bi": {"Vzz_1e21_V_per_m2": -11.8, "asymmetry": 0.48, "Vzz_axis": "at 38° to its shortest bond (to Pd)", "isotope": "209Bi", "quadrupole_coupling_size_MHz": 121, "highest_NQR_line_MHz": 19.7}}}, "ground_state": {"method": "r²SCAN", "program": "our DFT code", "energy_above_hull_meV_per_atom": 22, "magnetic_order": "none"}, "notes_on_the_results": {"notes": ["The gradients are for atoms at rest. Vzz is the tensor's principal value of largest size. A coupling is the size of eQVzz/h, for the isotope's tabulated quadrupole moment Q (Stone, IAEA, INDC(NDS)-0833, 2021, and for Bi arXiv:2503.19488). A site's number counts its element's sites in the structure's order.", "By Löwdin's projections in our DFT code, Bi's p orbital along the axis of Vzz holds 1.05 electrons, and the two across it 0.99 each on average. These counts move charge from anions to cations, so they compare only between sites with like neighbours, and to about 0.03 electron. In our tests an imbalance of under 0.2 electron followed the gradient poorly.", "The gradient at Pd1, Pd2, Pd3, Pd4, Pt1 and Pt2 is what is left of large parts that cancel. In our repeats of gradients over 0.3 × 10²¹ V/m² that passed our other checks, our DFT code's and VASP's sizes differed by over a quarter at 3 of 36 sites of Pd.", "At Pd1, Pd2, Pd3, Pd4, Pt1 and Pt2, a coarser mesh of k-points may change the gradient by up to a quarter, or by 0.04 × 10²¹ V/m² where it is small.", "We haven't compared a gradient at Pt1 and Pt2 with measurement, so the known error doesn't cover it.", "Where the asymmetry is near 1, Vzz's sign and axis say little."]}, "run_times": {"this_property": ["Our DFT code, r²SCAN single point with electric field gradients (11 atoms, 1,080 k-points): 1.7 min on 4 vCPUs (Intel Xeon).", "Our DFT code, r²SCAN single point with electric field gradients on a coarser k-mesh as a check (11 atoms, 540 k-points): 1.7 min on 4 vCPUs (Intel Xeon).", "Our DFT code, r²SCAN single point (11 atoms, 540 k-points): 20 s on 16 vCPUs (AMD EPYC).", "Together these used 19 vCPU-minutes."]}}